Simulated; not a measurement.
{"formula": "Ga2Al4O8(O2)", "space_group": "Pnnm", "property": "Bader charges", "method": {"name": "r²SCAN, with Bader's analysis of the density", "program": "our DFT code", "known_error": "In our tests on over 100 crystals, our DFT code's and VASP's mean charges of an element differed by 0.01 e in the median, and by about 0.3 e at most, in perchlorates, where our DFT code's match a calculation with all the electrons."}, "notes": ["Sites are numbered by element in the order of the structure's list, and are given only where an element's atoms differ by 0.05 e or more.", "A Bader charge is not an oxidation state: in a salt it's usually smaller, and in an alloy it also counts how the atoms share the space.", "Our own script averages the atoms' charges, and gives any maximum of the density on a bond between two like atoms of a non-metal or metalloid to those atoms.", "The remaining notes are on the crystal's structure and ground state.", "The gap in r²SCAN is typically 20 to 30% too narrow, by our tests."], "structure": {"cell": {"a": 7.838, "b": 8.345, "c": 5.875}, "sites": [["Ga", "4g", 0.1984, 0.2794, 0], ["Al", "4e", 0, 0, 0.2493], ["Al", "4g", 0.2073, 0.7004, 0], ["O", "4g", 0.006, 0.5869, 0], ["O", "4g", 0.1019, 0.8844, 0], ["O", "4g", 0.3821, 0.4057, 0], ["O", "8h", 0.1757, 0.1609, 0.2556]], "relaxed_in": "r²SCAN", "starting_structure": "a calculated one from the Alexandria database"}, "values": {"mean_charges_e": {"Ga": 1.97, "Al": 2.58, "O": -1.43}, "charges_of_unlike_sites_e": {"O1": -0.82, "O2": -1.68, "O3": -1.52, "O4": -1.56}, "mean_basin_volumes_Å3": {"Ga": 8.8, "Al": 3.4, "O": 15.0}}, "ground_state": {"method": "r²SCAN", "program": "our DFT code", "energy_above_hull_meV_per_atom": 111, "magnetic_order": "none"}, "notes_on_the_results": {"notes": ["The basins leave out 6% of the cell, where the density is under 0.001 electrons per bohr³."]}, "run_times": {"this_property": ["Our DFT code, r²SCAN single point with Bader charges (32 atoms, 120 k-points): 13 s on 16 vCPUs (AMD EPYC)."]}}